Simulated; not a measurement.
{"formula": "Ba4Tc3O10", "space_group": "I4/mmm", "property": "relaxed structure and formation energy", "method": {"name": "r²SCAN", "program": "dft", "known_error": "On oxides and halides in our tests, it missed measured formation enthalpies by 0.07 eV per atom and volumes by 1% on average. Its competing phases and elements may have used any of our builds. Put on one zero, their energies agreed within 0.13 meV per atom in nine of ten, but about one magnetic run in fifty ended in another state."}, "notes": ["A learned potential took the relaxation's first steps, and DFT finished it. No distortion of lower symmetry was looked for, except any that an order of spins or orbitals brings, so the crystal may be unstable against one.", "The hull is built from a list of measured and predicted phases of these elements, in the same method. Most of those were relaxed by a learned potential and then loosely by DFT, which in a few left the potential's cell as it was.", "In our tests the cohesive energies of 22 transition metals missed by 0.4 eV per atom on average, and a compound carries its elements' errors in proportion.", "The density takes Tc's mass number as 98.", "A label such as Ba1 counts that element's sites, in the structure's order.", "The formation energy is relative to bcc Ba, hcp Tc and O₂ molecules.", "Our list of phases has no other structure of this formula, so none was compared.", "Technetium has no stable isotope, so this crystal is radioactive.", "Its gap is called direct or indirect in the zone of the magnetic cell, which is twice as large as the crystal's primitive cell and folds its bands.", "r²SCAN can choose the wrong magnetic order, or give one to a crystal that really has none."], "caution": "Some of these results are doubtful; see the notes after them.", "structure": {"cell": {"a": 4.032, "c": 29.551}, "sites": [["Ba", "4e", 0, 0, 0.2977], ["Ba", "4e", 0, 0, 0.4321], ["Tc", "2a", 0, 0, 0], ["Tc", "4e", 0, 0, 0.1378], ["O", "4c", 0, 0.5, 0], ["O", "4e", 0, 0, 0.0683], ["O", "4e", 0, 0, 0.2059], ["O", "8g", 0, 0.5, 0.1378]], "relaxed_in": "r²SCAN", "before_relaxation": {"source": "a calculated one from the Alexandria database", "space_group": "I4/mmm", "cell": {"a": 4.038, "c": 30.113}, "sites": [["Ba", "4e", 0, 0, 0.2973], ["Ba", "4e", 0, 0, 0.432], ["Tc", "2a", 0, 0, 0], ["Tc", "4e", 0, 0, 0.1376], ["O", "4c", 0, 0.5, 0], ["O", "4e", 0, 0, 0.0676], ["O", "4e", 0, 0, 0.2065], ["O", "8g", 0, 0.5, 0.1374]]}}, "values": {"formation_energy_eV_per_atom": -2.484, "energy_above_hull_meV_per_atom": 0, "cohesive_energy_eV_per_atom": 5.74, "band_gap_eV": 1.43, "gap_is_direct": false, "least_direct_gap_eV": 1.49, "density_g_per_cm3": 6.94, "volume_Å3_per_atom": 14.13, "magnetic_order": "antiferromagnetic", "kind_of_order_is_decided_in_this_method": true, "net_moment_μB_per_formula_unit": 0.0, "dimensions_of_bonding": 3, "is_polar": false, "nearest_neighbours_Å": {"Tc–O": 2.01, "Ba–O": 2.71}, "neighbours": {"Ba1": "9 O (1 at 2.71, 4 at 2.77 and 4 at 2.85 Å)", "Ba2": "12 O (4 at 2.84, 4 at 2.85 and 4 at 2.89 Å) [BaO₁₂ cuboctahedron]", "Tc1 and Tc2": "6 O at 2.01 to 2.05 Å [TcO₆ octahedron]", "O1, O2 and O4": "2 Tc at 2.02 to 2.05 Å (180° apart) and 4 Ba at 2.77 to 2.89 Å", "O3": "1 Tc at 2.01 Å and 5 Ba (1 at 2.71 and 4 at 2.85 Å)"}, "shortest_distances_of_other_pairs_Å": {"Ba–Tc": 3.43, "Ba–Ba": 3.97}, "lowest_mixture_of_other_formulas": [{"formula": "Ba3Tc2O7", "space_group": "I4/mmm", "share_of_atoms": 0.706, "formation_energy_eV_per_atom": -2.512, "structure_is_from": "Alexandria"}, {"formula": "BaTcO3", "space_group": "P6_3/mmc", "share_of_atoms": 0.294, "formation_energy_eV_per_atom": -2.416, "structure_is_from": "the Materials Project"}], "energy_above_that_mixture_meV_per_atom": 0}, "notes_on_the_results": {"notes": ["Through its 9 O, Ba1 shares faces with 5 Ba and 4 Tc, edges with 4 Ba, and corners with 8 Ba and 1 Tc. Through its 12 O, Ba2 shares faces with 6 Ba and 8 Tc, and corners with 12 Ba. Through its 6 O, Tc1 shares faces with 8 Ba, and corners with 6 Tc (Tc–O–Tc 180°). Through its 6 O, Tc2 shares faces with 8 Ba, and corners with 1 Ba and 5 Tc (Tc–O–Tc 180°).", "Without a U, the gap in r²SCAN of a compound with moments on an open d shell can be several times too narrow."]}, "run_times": {"relaxation_and_ground_state": ["The learned potential PET-MAD, first guess at the structure, which DFT may not use (17 atoms): 14 s on 4 vCPUs (Intel Xeon).", "r²SCAN single point, 7 runs (17 atoms): from 7 s (81 k-points, light settings) to 39 s (81 k-points, spin-polarised, light settings) on 4 vCPUs, summing to 1.9 min.", "r²SCAN single point, 9 runs (spin-polarised): from 7 s (17 atoms, 200 k-points, light settings) to 32 s (34 atoms, 80 k-points) on 16 vCPUs, summing to 2.7 min.", "r²SCAN relaxation, 2 runs (spin-polarised): 33 s (17 atoms, 200 k-points, 8 steps) and 33 s (34 atoms, 20 k-points, 5 steps) on 16 vCPUs (Intel Xeon).", "r²SCAN single point with band energies, 2 runs (34 atoms, 80 k-points, spin-polarised): 23 s (bands at 9 k-points) and 54 s (bands at 40 k-points) on 16 vCPUs (Intel Xeon).", "Together these used 89 vCPU-minutes."]}}